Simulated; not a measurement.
{"formula": "La4NiAg3", "space_group": "P4/mmm", "property": "Bader charges", "method": {"name": "r²SCAN, with Bader's analysis of the density", "program": "our DFT code", "known_error": "In our tests on over 100 crystals, our DFT code's and VASP's mean charges of an element differed by 0.01 e in the median, and by about 0.3 e at most, in perchlorates, where our DFT code's match a calculation with all the electrons."}, "notes": ["Sites are numbered by element in the order of the structure's list, and are given only where an element's atoms differ by 0.05 e or more.", "A Bader charge is not an oxidation state: in a salt it's usually smaller, and in an alloy it also counts how the atoms share the space.", "Our own script averages the atoms' charges, and gives any maximum of the density on a bond between two like atoms of a non-metal or metalloid to those atoms.", "Electrons between the atoms, as in an electride, count as an atom's unless the density has a maximum there."], "structure": {"cell": {"a": 3.699, "c": 15.302}, "sites": [["La", "2g", 0, 0, 0.1075], ["La", "2g", 0, 0, 0.3701], ["Ni", "1c", 0.5, 0.5, 0], ["Ag", "1d", 0.5, 0.5, 0.5], ["Ag", "2h", 0.5, 0.5, 0.242]], "relaxed_in": "r²SCAN", "starting_structure": "a calculated one from the Alexandria database"}, "values": {"mean_charges_e": {"La": 1.26, "Ni": -1.34, "Ag": -1.23}, "charges_of_unlike_sites_e": {"La1": 1.23, "La2": 1.29, "Ag1": -1.27, "Ag2": -1.21}, "mean_basin_volumes_Å3": {"La": 24.3, "Ni": 23.7, "Ag": 29.6}}, "ground_state": {"method": "r²SCAN", "program": "our DFT code", "energy_above_hull_meV_per_atom": 38, "magnetic_order": "none"}, "run_times": {"this_property": ["Our DFT code, r²SCAN single point with Bader charges (8 atoms, 400 k-points): 34 s on 4 vCPUs (AMD EPYC)."]}}